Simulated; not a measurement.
{"material": "amorphous Zr₆₄Y₃₆ oxynitride with 20% N", "nominal_atomic_percent": {"N": 12.47, "O": 49.86, "Y": 13.56, "Zr": 24.11}, "how_its_cells_were_made": "The learned potential PET-MAD-S 1.6 cooled 6 melts of about 100 atoms (starting temperature 4200 to 4400 K) at 92 to 290 K/ps, with its pressure corrected to DFT's, to 45% of their starting temperature, and then to 300 K in a few ps. VASP, in r²SCAN+rVV10 without spin, then relaxed each glass's atoms and volume at 0 K. Springs kept the hot anions from pairing. So fast a quench leaves more disorder than a real glass has, and the composition may really crystallise or unmix.", "cell": "Number 5 of 6. One cell's values scatter about the glass's.", "atoms_in_the_cell": {"N": 12, "O": 49, "Y": 14, "Zr": 23}, "structure": {"method": "A learned potential's quench, last relaxed in r²SCAN+rVV10 by our DFT code.", "cubic_cell_side_angstrom": 10.985, "positions_angstrom": {"N": [[4.41, 1.23, 7.23], [9.03, 8.57, 5.65], [4.01, 9.38, 7.69], [0.97, 7.01, 5.18], [9.39, 8.85, 8.81], [10.56, 9.52, 0.51], [5.03, 8.36, 10.82], [6.8, 10.54, 9.06], [2.88, 2.44, 2.15], [7.12, 2.01, 7.21], [9.75, 0.45, 6.9], [4.82, 3.09, 9.91]], "O": [[4.86, 0.08, 1.91], [10.91, 1.46, 1.34], [2.12, 8.66, 10.76], [0.27, 7.06, 2.24], [3.27, 5.77, 3.04], [5.37, 9.47, 4.11], [4.22, 6.88, 6.02], [0.98, 7.11, 8.81], [9.55, 5.75, 7.96], [4.04, 6.12, 8.84], [1.31, 9.51, 7.5], [3.26, 8.24, 2.0], [2.95, 10.02, 4.91], [2.04, 5.06, 10.38], [6.33, 7.06, 3.67], [7.71, 8.04, 10.8], [3.72, 0.23, 10.12], [8.57, 8.63, 2.86], [9.6, 1.02, 9.9], [1.83, 2.58, 9.31], [0.65, 4.54, 2.08], [4.25, 4.02, 7.15], [9.69, 5.79, 3.97], [6.68, 4.68, 6.31], [7.9, 5.53, 1.57], [8.1, 0.66, 1.29], [9.19, 3.4, 2.31], [10.36, 3.36, 8.18], [10.24, 1.12, 4.24], [10.06, 6.43, 10.55], [7.07, 2.61, 4.43], [1.52, 1.22, 7.04], [6.01, 3.25, 1.94], [0.28, 9.52, 3.54], [9.21, 3.56, 5.62], [6.71, 7.42, 7.98], [1.09, 0.06, 9.53], [4.23, 3.62, 4.51], [10.2, 3.97, 10.8], [5.0, 5.53, 0.93], [1.11, 4.12, 4.74], [7.85, 0.01, 4.12], [7.52, 2.67, 10.14], [6.64, 9.73, 6.33], [1.85, 1.45, 4.48], [7.12, 5.27, 9.44], [1.55, 4.75, 7.51], [4.92, 1.09, 4.55], [2.22, 10.71, 1.74]], "Y": [[8.18, 3.86, 8.02], [1.91, 1.48, 0.25], [6.55, 7.21, 1.42], [7.85, 4.58, 3.77], [4.14, 7.7, 3.96], [0.75, 10.72, 5.53], [9.61, 10.71, 2.64], [0.45, 2.64, 3.14], [6.49, 1.19, 2.79], [8.48, 10.1, 10.6], [3.36, 6.77, 10.96], [2.29, 7.54, 7.11], [10.68, 5.13, 6.14], [2.46, 3.01, 6.04]], "Zr": [[10.88, 1.44, 8.39], [6.21, 4.09, 10.92], [8.48, 6.99, 9.28], [3.24, 4.04, 9.02], [5.38, 5.91, 7.26], [2.82, 0.03, 8.27], [5.58, 2.73, 5.94], [3.93, 9.82, 0.65], [1.37, 5.76, 3.52], [4.76, 10.42, 5.93], [9.22, 2.29, 0.46], [8.66, 1.62, 5.47], [5.62, 8.89, 8.91], [4.15, 3.94, 2.55], [7.29, 8.89, 4.43], [8.51, 9.81, 7.26], [0.4, 9.0, 9.5], [10.21, 7.81, 4.19], [9.95, 5.4, 1.37], [5.96, 1.42, 8.82], [0.28, 5.1, 9.3], [1.08, 8.91, 1.63], [3.27, 0.64, 3.3]]}}, "density": {"method": "The volume that VASP's r²SCAN+rVV10 gave after the learned potential's quench.", "known_error": "It was 4% from the measured density (root mean square) in 45 oxide glasses and dense films.", "g_per_cm3": 5.38}, "thermal_conductivity": {"method": "Calculated by the harmonic theory of Allen and Feldman, in r²SCAN+rVV10 without spin, by our plane-wave PAW DFT code. That relaxed the cell's atoms again at its volume, to 0.003 eV/Å, and found its force constants by perturbation theory, at 500 eV and Γ. They were interpolated to 4×4×4 wavevectors, with the long-ranged forces of the Born charges. A mode's diffusivity sums its couplings to the others by the heat flux, and we gave that sum's delta function a Gaussian's standard deviation of 1.1 meV, which is four spacings of the lower half of the modes. The modes have Bose–Einstein statistics, and the structure is frozen at every temperature. Anharmonicity, the long free paths of sound waves, any electrons' heat and a film's interfaces are left out.", "known_error": "It usually reads low, and it failed its check on films. For about 55 bulk oxide glasses at room temperature, it gave a median 0.8 of the measured value, and 0.65 to 1.1 for eight in ten. About a quarter of those were measured as diffusivities, which we multiplied by our own heat capacities. For 19 oxide and nitride films the median was 0.8 too, but that range was 0.5 to 1.6, and it predicted the changes between one laboratory's films no better than assuming none. In–Zn and In–Ga–Zn oxides read 0.45 to 0.75, and no oxide of Hf or Zr could be checked. Other temperatures are nearly unchecked, and the cold values can be much lower still, as Si₃N₄'s was at 100 K.", "at_300_k_w_per_m_k": 0.967, "along_x_y_and_z_at_300_k_w_per_m_k": [0.965, 0.98, 0.956], "by_temperature_w_per_m_k": {"100 K": 0.496, "150 K": 0.689, "200 K": 0.819, "250 K": 0.907, "300 K": 0.967, "400 K": 1.04, "500 K": 1.08, "600 K": 1.1}}, "dielectric_response": {"method": "Perturbation theory in r²SCAN+rVV10 by our DFT code, on a shifted 2×2×2 mesh, with the ions' part from the harmonic modes at Γ. One soft mode can dominate that part in a cell.", "known_error": "These weren't themselves checked against measurements. In 356 oxide cells both constants were a median 2% above those of a method in VASP, whose static constant erred by about 25% against measured oxides. That one was 1.6 to 1.8 times too high for five of nine films with much La or Zr, and only 0.4 to 0.6 of the four highest measured constants, those of Nb₂O₅, SrTa₂O₆, LaLuO₃ and a bismuth borate.", "electronic_dielectric_constant": 4.98, "static_dielectric_constant": 24.5, "mean_born_charges_e": {"N": -3.21, "O": -2.64, "Y": 3.96, "Zr": 4.88}}, "notes_on_the_results": {"remarks": ["1 of the 6 melts showed Bragg peaks at first, and ended amorphous only when cooled again, faster."]}, "run_times": ["r²SCAN+rVV10 relaxation, perturbation theory with a field and Allen–Feldman sums in our DFT code (98 atoms): 476 s on 16 vCPUs (AMD EPYC)."]}